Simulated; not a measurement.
{"material": "P4/nmm InBi(001) on I4/mmm Ba₄As₂O(101)", "family": "metals on semiconductors and insulators", "design": {"substrate": "Ba4As2O", "film": "InBi", "fit": 1}, "method": "One abrupt interface between two stoichiometric slabs in vacuum, at 0 K, with the film strained to the substrate. Indices are on the axes of each space group's standard setting. Each crystal was relaxed beforehand in r²SCAN+rVV10 in VASP. The learned potential PET-MAD ranked its faces and endings, and with D3 chose the arrangement, and but for magnetic metals and some other magnets set the film's thinning and inner displacements and each slab's far face, which DFT holds as they are. r²SCAN+rVV10 in our DFT code (PAW, 480 eV, dipole correction) relaxed up to 6 Å on each side of the interface, and the same atoms of each slab alone, for up to three pairs of endings. The values are those of the pair with the highest work of separation less the cost of its two cuts, which is the potential's less what the bare slabs gain in DFT. Band edges are those of the unstrained bulk crystals in HSE06, plus any spin–orbit shift from r²SCAN in VASP, lined up by the atoms' potentials in each slab's middle, and followed to the interface along any field there.", "check_against_measurements": {"summary": "The barriers were compared with published measurements on 249 pairs, whatever face was measured and with a pair's two barriers related by its measured gap, and were 0.45 eV off for electrons and 0.53 for holes (root mean square), with the largest misses on wide gaps. Their differences between two substrates under one metal beat predicting none, though for electrons only narrowly without the gaps of over 5 eV, but those between two metals on one substrate didn't: they were 0.44 eV off against 0.38, though 70% of those measured at 0.2 eV or more had the right sign. The works were compared with those of 62 pairs, mostly from liquid drops on ceramics or glass and then raised by 28% (the median by which the solid metals' calculated surface energies exceed their liquids' measured surface tensions), and were 0.76 J/m² too high on average, most of all on nitrides, SiC and diamond, and their differences were worse than predicting none (1.04 against 0.54 J/m²). The dipole is unchecked. Where two metals' barriers were calculated to differ by 0.65 eV or more, the measured difference was typically a third of that, so a ranking of metals is the calculation's, and may not hold in real contacts. The 25 electron barriers that were calculated at 0.6 eV or less, with 1.5 eV or more for holes, were 0.5 eV too low on average. About a fifth of the library was added after this comparison: most of its magnets, ordered alloys and semimetals, every crystal of over 24 atoms, and those with Pr, Nd or a noble gas. Eleven electron barriers with those metals, seven of them Cr's, were then 0.77 eV off, or 0.43 without Cr on BN, which was 2.2 eV too low. Three more were stopped unfinished.", "properties": {"electron barrier": {"bar": "missed, with an error in a change of substrate of 0.63 eV, against a bar of 0.40 and 1.31 for predicting no change", "least_change_taken_as_resolved": "0.65 eV"}, "hole barrier": {"bar": "missed, with an error in a change of substrate of 0.80 eV, against a bar of 0.40 and 1.71 for predicting no change", "least_change_taken_as_resolved": "0.8 eV"}}, "failed": {"a barrier's change between two metals on one substrate": "an error of 0.44 eV, against a bar of 0.40 and 0.38 for predicting no change", "work of separation": "an error in a change of 1.04 J/m², against a bar of 0.45 and 0.54 for predicting no change"}}, "known_limit": "Against measurements of liquid metals on crystals with a gap, this method's works of separation did worse than predicting no change. They are those of ideal, clean faces, and can be many times the measured ones, above all on diamond, SiC and nitrides. Our DFT code often warns that a k-mesh, which is shifted off Γ, lacks the crystal's symmetry. For 107 bulk crystals with that warning, the HSE06 gaps were within 0.1 eV of VASP's. Its effect on the slabs is untested.", "warnings": ["Nothing tests how far the two crystals would react in time, or whether this interface could be grown. Other faces, endings or oxygen contents can give very different values."], "caution": "Some of these results are doubtful; see the notes after them.", "substrate": {"formula": "Ba4As2O", "space_group": "I4/mmm", "lattice_lengths_A": [5.136, 5.136, 17.242], "face": "(101)", "cells_in_the_ending": 1, "outer_planes_before_relaxing": "Ba, As at 0.9 Å, Ba at 1.6 Å, As at 2.3 Å", "on_the_relaxed_bare_face": "each element's outermost atom lies at a depth of 0.0 Å for Ba, 0.8 Å for As and 3.3 Å for O", "hse06_gap_eV": 1.13, "r2scan_rvv10_gap_without_spin_orbit_coupling_eV": 0.94, "spin_orbit_coupling_included": true, "bare_ionisation_energy_eV": 2.65, "bare_electron_affinity_eV": 1.52}, "film": {"formula": "InBi", "space_group": "P4/nmm", "lattice_lengths_A": [4.867, 4.867, 5.165], "face": "(001)", "cells_in_the_ending": 1, "outer_planes_before_relaxing": "Bi, In₂ at 1.9 Å", "on_the_relaxed_bare_face": "each element's outermost atom lies at a depth of 0.0 Å for Bi and 1.8 Å for In", "note": "The lattice lengths are the unstrained crystal's, and the bare levels the strained film's.", "bare_work_function_eV": 4.42}, "fit": "6 cells of InBi(001) on 3 of Ba₄As₂O(101), with [010] along [1-1-1], in 138.6 Å² and 177 atoms; the film is strained by +1.9% and −4.3% in the plane and +2.4% along its normal", "values": {"electron_barrier_eV": 0.55, "hole_barrier_eV": 0.58, "work_of_separation_J_per_m2": 0.7, "shortest_distance_across_A": 2.85, "interface_dipole_eV": 2.35}, "standard_errors": {}, "definitions": {"electron_barrier_eV": "The substrate's conduction edge less the Fermi level.", "hole_barrier_eV": "The Fermi level less the substrate's valence edge.", "work_of_separation_J_per_m2": "The energy to part the interface into two relaxed slabs, with the film still strained.", "shortest_distance_across_A": "The shortest distance between an atom of the substrate and one of the film.", "interface_dipole_eV": "How far joining raises the film's levels against the substrate's, from where a common vacuum level puts them."}, "search": ["the learned potential PET-MAD, with D3's dispersion, relaxed 32 placings of 2 pairs of endings, and has a work of separation of 0.71 J/m² for this one", "Ba₄As₂O ends, before relaxing and in one cell of its face, in Ba, As at 0.9 Å, Ba at 1.6 Å, As at 2.3 Å", "InBi ends, before relaxing and in one cell of its face, in Bi, In₂ at 1.9 Å"], "other_endings": ["in the same DFT with Ba₄As₂O ending in BaO, Ba at 0.9 Å, As at 1.8 Å, Ba at 2.5 Å, which ranks 0.21 J/m² behind: electron barrier 1.18 eV, hole barrier −0.04 eV, dipole +2.26 eV and work of separation 0.48 J/m², with a bare ionisation energy of 2.12 eV for Ba₄As₂O and Bi–O nearest across (its joined cell's furthest atom, of Ba, moved 0.99 Å; less sure, for charge in r²SCAN's own bands, a negative barrier and the start of a reaction or of mixing)"], "bonding": "shortest distance across 2.85 Å (Bi–As, the film's atom first); contacts within 1.17 times their covalent radii and 0.7 Å of both atoms' shortest: Bi–As 2.2 per nm² at 2.85–2.92 Å, Bi–Ba 6.5 per nm² at 3.42–3.89 Å, In–Ba 1.4 per nm² at 4.04–4.10 Å", "structure": {"cell_A": [[2.568, 8.995, 0.0], [-15.408, 0.0, 0.0], [0.0, 0.0, 53.76]], "symbols": "Ba O Ba As Ba As Ba Ba O Ba As Ba As Ba Ba O Ba As Ba As Ba Ba O Ba As Ba As Ba Ba O Ba As Ba As Ba Ba O Ba As Ba As Ba Ba O Ba As Ba As Ba Ba O Ba As Ba As Ba Ba O Ba As Ba As Ba Ba O Ba As Ba As Ba Ba O Ba As Ba As Ba Ba O Ba As Ba As Ba Ba O Ba As Ba As Ba Ba O Ba As Ba As Ba Ba O Ba As Ba As Ba Bi In In Bi Bi In In Bi Bi In In Bi Bi In In Bi Bi In In Bi Bi In In Bi Bi In In Bi Bi In In Bi Bi In In Bi Bi In In Bi Bi In In Bi Bi In In Bi Bi In In Bi Bi In In Bi Bi In In Bi Bi In In Bi Bi In In Bi Bi In In Bi", "substrate_atoms": 105, "positions_from_the_learned_potential_A": [[-7.71, 6.99, 7.2], [-10.28, 7.69, 7.39], [-7.71, 0.97, 8.44], [-7.7, 4.23, 9.21], [-10.27, 6.25, 9.55], [-7.71, 8.77, 10.27], [-10.27, 2.93, 11.34], [-7.7, 5.86, 12.13], [-10.27, 5.86, 12.13], [-10.27, 8.76, 12.99], [-7.7, 2.89, 13.92], [-10.27, 5.13, 14.59], [-7.7, 7.38, 15.26], [-10.27, 1.5, 16.19], [-7.7, 4.4, 17.05], [-10.27, 4.4, 17.05], [-10.27, 7.29, 17.91], [-7.7, 1.42, 18.84], [-10.27, 3.67, 19.51], [-7.7, 5.91, 20.18], [-10.27, 0.04, 21.11], [-7.7, 2.93, 21.97], [-10.27, 2.93, 21.97], [-10.27, 5.83, 22.84], [-10.27, 8.95, 23.77], [-10.27, 2.2, 24.44], [-7.7, 4.44, 25.1], [-7.73, 7.57, 26.16], [-7.71, 1.37, 26.87], [-10.27, 1.57, 27.09], [-10.3, 4.42, 27.56], [-10.38, 7.59, 28.52], [-10.19, 1.12, 29.71], [-7.74, 3.33, 29.51], [-8.04, 6.29, 30.61], [-2.57, 6.99, 7.2], [-5.14, 7.69, 7.39], [-2.57, 0.97, 8.44], [-2.56, 4.23, 9.21], [-5.13, 6.25, 9.55], [-2.57, 8.77, 10.27], [-5.14, 2.93, 11.34], [-2.57, 5.86, 12.13], [-5.14, 5.86, 12.13], [-5.14, 8.76, 12.99], [-2.57, 2.89, 13.92], [-5.14, 5.13, 14.59], [-2.57, 7.38, 15.26], [-5.14, 1.5, 16.19], [-2.57, 4.4, 17.05], [-5.14, 4.4, 17.05], [-5.14, 7.29, 17.91], [-2.57, 1.42, 18.84], [-5.14, 3.67, 19.51], [-2.57, 5.91, 20.18], [-5.14, 0.04, 21.11], [-2.57, 2.93, 21.97], [-5.14, 2.93, 21.97], [-5.14, 5.83, 22.84], [-5.14, 8.95, 23.77], [-5.14, 2.2, 24.44], [-2.57, 4.44, 25.1], [-2.62, 7.56, 26.06], [-2.56, 1.37, 26.92], [-5.14, 1.6, 27.1], [-5.22, 4.35, 27.56], [-5.26, 7.53, 28.53], [-5.13, 0.97, 29.66], [-2.58, 3.15, 29.65], [-2.8, 6.16, 30.35], [-12.84, 6.99, 7.2], [-0.0, 7.69, 7.39], [-12.85, 0.97, 8.44], [-12.84, 4.23, 9.21], [0.0, 6.25, 9.55], [-12.85, 8.77, 10.27], [-0.0, 2.93, 11.34], [-12.84, 5.86, 12.13], [-0.0, 5.86, 12.13], [-0.0, 8.76, 12.99], [-12.84, 2.89, 13.92], [-0.0, 5.13, 14.59], [-12.84, 7.38, 15.26], [-0.0, 1.5, 16.19], [-12.84, 4.4, 17.05], [-0.0, 4.4, 17.05], [-0.0, 7.29, 17.91], [-12.84, 1.42, 18.84], [0.0, 3.67, 19.51], [-12.84, 5.91, 20.18], [-0.0, 0.04, 21.11], [-12.84, 2.93, 21.97], [-0.0, 2.93, 21.97], [-0.0, 5.83, 22.84], [-0.0, 8.95, 23.77], [-0.0, 2.2, 24.44], [-12.84, 4.44, 25.1], [-12.87, 7.57, 26.05], [-12.81, 1.43, 26.87], [0.03, 1.66, 27.1], [-0.03, 4.38, 27.53], [-0.2, 7.52, 28.46], [0.27, 1.21, 29.67], [-12.76, 3.42, 29.59], [-13.08, 6.52, 30.31], [-12.83, 7.71, 46.56], [-13.47, 5.46, 44.67], [0.23, 8.45, 44.8], [-0.42, 6.21, 42.83], [-12.83, 7.7, 41.44], [-13.47, 5.45, 39.46], [0.22, 8.45, 39.57], [-0.42, 6.2, 37.59], [-12.56, 7.46, 36.14], [-13.34, 5.32, 34.12], [0.31, 8.66, 34.68], [-0.31, 6.53, 32.71], [-14.11, 3.21, 46.56], [-14.76, 0.96, 44.67], [-1.06, 3.95, 44.8], [-1.71, 1.71, 42.83], [-14.11, 3.2, 41.44], [-14.76, 0.95, 39.46], [-1.06, 3.95, 39.57], [-1.71, 1.7, 37.59], [-14.19, 3.1, 35.99], [-14.98, 0.86, 34.06], [-1.07, 4.01, 34.15], [-2.1, 1.95, 32.2], [-4.69, 0.21, 46.56], [-2.77, 6.96, 44.67], [-7.05, 0.95, 44.8], [-5.13, 7.71, 42.83], [-4.7, 0.2, 41.44], [-2.77, 6.95, 39.46], [-7.05, 0.95, 39.57], [-5.13, 7.7, 37.59], [-4.78, 0.25, 36.31], [-2.84, 7.07, 34.34], [-7.1, 1.09, 34.4], [-5.16, 7.93, 32.42], [-3.41, 4.71, 46.56], [-4.06, 2.46, 44.67], [-5.76, 5.45, 44.8], [-6.42, 3.21, 42.83], [-3.41, 4.7, 41.44], [-4.06, 2.45, 39.46], [-5.77, 5.45, 39.57], [-6.41, 3.2, 37.59], [-3.24, 4.68, 36.16], [-4.28, 2.52, 34.23], [-5.67, 5.43, 34.2], [-6.63, 3.25, 32.15], [-9.4, 1.71, 46.56], [-7.48, 8.46, 44.67], [-11.76, 2.45, 44.8], [-12.41, 0.21, 42.83], [-9.41, 1.7, 41.44], [-7.48, 8.45, 39.46], [-11.76, 2.45, 39.57], [-12.41, 0.2, 37.59], [-9.54, 1.79, 36.1], [-7.56, 8.44, 34.24], [-11.89, 2.2, 34.22], [-10.05, 8.93, 32.32], [-8.12, 6.21, 46.56], [-8.77, 3.96, 44.67], [-10.47, 6.95, 44.8], [-11.12, 4.71, 42.83], [-8.12, 6.2, 41.44], [-8.77, 3.95, 39.46], [-10.48, 6.95, 39.57], [-11.12, 4.7, 37.59], [-7.95, 6.11, 36.11], [-8.87, 3.96, 34.07], [-10.4, 6.62, 34.17], [-11.27, 4.19, 32.05]], "relaxed_positions_A": [[-7.71, 6.99, 7.2], [-10.28, 7.69, 7.39], [-7.71, 0.97, 8.44], [-7.7, 4.23, 9.21], [-10.27, 6.25, 9.55], [-7.71, 8.77, 10.27], [-10.27, 2.93, 11.34], [-7.7, 5.86, 12.13], [-10.27, 5.86, 12.13], [-10.27, 8.76, 12.99], [-7.7, 2.89, 13.92], [-10.27, 5.13, 14.59], [-7.7, 7.38, 15.26], [-10.27, 1.5, 16.19], [-7.7, 4.4, 17.05], [-10.27, 4.4, 17.05], [-10.27, 7.29, 17.91], [-7.7, 1.42, 18.84], [-10.27, 3.67, 19.51], [-7.7, 5.91, 20.18], [-10.27, 0.04, 21.11], [-7.7, 2.93, 21.97], [-10.27, 2.93, 21.97], [-10.27, 5.83, 22.84], [-10.27, 8.95, 23.77], [-10.27, 2.2, 24.44], [-7.7, 4.44, 25.1], [-7.74, 7.58, 26.14], [-7.71, 1.35, 26.87], [-10.26, 1.59, 27.11], [-10.3, 4.41, 27.53], [-10.38, 7.58, 28.53], [-10.19, 1.1, 29.69], [-7.73, 3.31, 29.52], [-8.04, 6.29, 30.62], [-2.57, 6.99, 7.2], [-5.14, 7.69, 7.39], [-2.57, 0.97, 8.44], [-2.56, 4.23, 9.21], [-5.13, 6.25, 9.55], [-2.57, 8.77, 10.27], [-5.14, 2.93, 11.34], [-2.57, 5.86, 12.13], [-5.14, 5.86, 12.13], [-5.14, 8.76, 12.99], [-2.57, 2.89, 13.92], [-5.14, 5.13, 14.59], [-2.57, 7.38, 15.26], [-5.14, 1.5, 16.19], [-2.57, 4.4, 17.05], [-5.14, 4.4, 17.05], [-5.14, 7.29, 17.91], [-2.57, 1.42, 18.84], [-5.14, 3.67, 19.51], [-2.57, 5.91, 20.18], [-5.14, 0.04, 21.11], [-2.57, 2.93, 21.97], [-5.14, 2.93, 21.97], [-5.14, 5.83, 22.84], [-5.14, 8.95, 23.77], [-5.14, 2.2, 24.44], [-2.57, 4.44, 25.1], [-2.62, 7.58, 26.05], [-2.55, 1.35, 26.91], [-5.14, 1.58, 27.1], [-5.22, 4.33, 27.54], [-5.28, 7.52, 28.54], [-5.11, 0.95, 29.65], [-2.57, 3.13, 29.63], [-2.79, 6.14, 30.35], [-12.84, 6.99, 7.2], [-0.0, 7.69, 7.39], [-12.85, 0.97, 8.44], [-12.84, 4.23, 9.21], [0.0, 6.25, 9.55], [-12.85, 8.77, 10.27], [-0.0, 2.93, 11.34], [-12.84, 5.86, 12.13], [0.0, 5.86, 12.13], [0.0, 8.76, 12.99], [-12.84, 2.89, 13.92], [0.0, 5.13, 14.59], [-12.84, 7.38, 15.26], [0.0, 1.5, 16.19], [-12.84, 4.4, 17.05], [0.0, 4.4, 17.05], [0.0, 7.29, 17.91], [-12.84, 1.42, 18.84], [0.0, 3.67, 19.51], [-12.84, 5.91, 20.18], [0.0, 0.04, 21.11], [-12.84, 2.93, 21.97], [0.0, 2.93, 21.97], [0.0, 5.83, 22.84], [0.0, 8.95, 23.77], [0.0, 2.2, 24.44], [-12.84, 4.44, 25.1], [-12.86, 7.59, 26.03], [-12.81, 1.42, 26.87], [0.03, 1.66, 27.11], [-0.03, 4.37, 27.5], [-0.22, 7.51, 28.48], [0.26, 1.2, 29.67], [-12.78, 3.41, 29.59], [-13.09, 6.54, 30.3], [-12.84, 7.7, 46.59], [-13.49, 5.45, 44.69], [0.21, 8.45, 44.83], [-0.44, 6.2, 42.86], [-12.85, 7.69, 41.47], [-13.49, 5.45, 39.49], [0.21, 8.44, 39.6], [-0.44, 6.2, 37.62], [-12.55, 7.51, 36.18], [-13.31, 5.32, 34.15], [0.31, 8.6, 34.73], [-0.29, 6.48, 32.7], [-14.13, 3.2, 46.59], [-14.77, 0.96, 44.69], [-1.07, 3.95, 44.83], [-1.72, 1.71, 42.86], [-14.13, 3.2, 41.47], [-14.77, 0.95, 39.49], [-1.08, 3.95, 39.6], [-1.72, 1.7, 37.62], [-14.2, 3.11, 36.01], [-15.0, 0.87, 34.05], [-1.1, 3.97, 34.16], [-2.14, 1.92, 32.17], [-4.71, 0.21, 46.59], [-2.79, 6.95, 44.69], [-7.06, 0.95, 44.83], [-5.15, 7.7, 42.86], [-4.71, 0.2, 41.47], [-2.79, 6.94, 39.49], [-7.07, 0.95, 39.6], [-5.15, 7.7, 37.62], [-4.79, 0.3, 36.3], [-2.84, 7.08, 34.34], [-7.12, 1.12, 34.4], [-5.13, 7.9, 32.41], [-3.43, 4.7, 46.59], [-4.07, 2.45, 44.69], [-5.78, 5.45, 44.83], [-6.43, 3.21, 42.86], [-3.43, 4.7, 41.47], [-4.07, 2.45, 39.49], [-5.78, 5.44, 39.6], [-6.43, 3.2, 37.62], [-3.28, 4.71, 36.18], [-4.25, 2.54, 34.25], [-5.69, 5.42, 34.22], [-6.61, 3.24, 32.14], [-9.42, 1.7, 46.59], [-7.5, 8.45, 44.69], [-11.77, 2.45, 44.83], [-12.42, 0.21, 42.86], [-9.42, 1.7, 41.47], [-7.5, 8.44, 39.49], [-11.78, 2.45, 39.6], [-12.42, 0.2, 37.62], [-9.55, 1.82, 36.11], [-7.56, 8.46, 34.25], [-11.9, 2.23, 34.22], [-10.04, 8.94, 32.32], [-8.13, 6.2, 46.59], [-8.78, 3.95, 44.69], [-10.49, 6.95, 44.83], [-11.14, 4.7, 42.86], [-8.14, 6.2, 41.47], [-8.78, 3.95, 39.49], [-10.49, 6.94, 39.6], [-11.14, 4.7, 37.62], [-7.94, 6.13, 36.14], [-8.87, 3.98, 34.06], [-10.4, 6.62, 34.21], [-11.29, 4.17, 31.99]], "largest_force_eV_per_A": 0.049}, "notes_on_the_results": {"warnings": ["The slab of Ba₄As₂O carries a field, by which its levels are put 0.15 eV lower at the interface than in its middle. The values are less sure for that.", "The calculated cell of InBi differs in shape from its measured one by over 5%, so the fit and the strains may not be the real crystal's."]}, "run_times": ["structure search with the learned potential PET-MAD and D3 (177 atoms): 314 s on 16 vCPUs (AMD EPYC).", "r²SCAN+rVV10 potentials and edges of a bulk crystal in our DFT code (7 atoms): 6 s on 16 vCPUs (AMD EPYC).", "HSE06 band edges of a bulk crystal in our DFT code (7 atoms): 10 s on 16 vCPUs (AMD EPYC).", "r²SCAN+rVV10 relaxation of a slab in our DFT code, 5 runs (72 to 177 atoms): 53 to 1,005 s each on 16 vCPUs (AMD EPYC, Intel Xeon).", "r²SCAN+rVV10 single point of a slab in our DFT code, 2 runs (177 atoms): 382 to 531 s each on 60 vCPUs (Intel Xeon).", "r²SCAN+rVV10 single point of a slab in our DFT code, 3 runs (72 to 105 atoms): 28 to 145 s each on 16 vCPUs (AMD EPYC)."]}